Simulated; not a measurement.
{"formula": "La2CS", "space_group": "R-3m", "property": "optical response and colour of a metal", "method": {"name": "r²SCAN", "program": "dft", "known_error": "In our tests on 21 metals, its reflectance near 633 nm missed the measured one by 4 percentage points in the median, but by 19 to 28 in copper, TiN and AuAl₂, and in an earlier test by 38 in VN."}, "notes": ["The spectrum is that of independent particles, without local fields or spin–orbit coupling. The free electrons' damping isn't calculated, but taken as 0.1 eV. The transitions between bands are smeared by 0.1 eV, and their lifetimes, which would smooth peaks and dips, are left out.", "A reflectance is a flat surface's at normal incidence, and the colour is that of its mirror reflection in daylight. They and ε are means over polarisations. The film is free-standing and has that mean ε, and the sunlight is AM1.5G. The sphere is far smaller than the wavelength, and a value for a range is a mean over photon energy. The dip is the lowest clear local minimum from 390 to 750 nm, and its place is only rough.", "r²SCAN misplaces the f levels of La, so the transitions from or to them are unreliable."], "caution": "Some of these results are doubtful; see the notes after them.", "structure": {"cell": {"a": 4, "c": 20.478}, "sites": [["La", "6c", 0, 0, 0.2615], ["C", "3a", 0, 0, 0], ["S", "3b", 0, 0, 0.5]], "relaxed_in": "r²SCAN", "starting_structure": "a guess, made by putting other elements into a known structure and scaling its cell"}, "values": {"unscreened_plasma_energy_of_free_electrons_eV": null, "polarisation_of_plasmon_and_onset": "none, as they are those of the mean ε", "lowest_plasmon_eV": null, "interband_onset_eV": null, "reflectance_percent": {"450 nm": 24, "550 nm": 23, "633 nm": 27, "650 nm": 28}, "permittivity_at_633_nm": {"ε1": 5.6, "ε2": 5.9}, "dip_in_reflectance": {"wavelength_nm": 510, "reflectance_percent": 22}, "interband_ε2": {"0.5 eV": 9.5, "0.75 eV": 8.9, "1 eV": 7.9, "1.25 eV": 7.2, "1.5 eV": 6.8, "2 eV": 5.7, "3 eV": 3.5, "5 eV": 8.0}, "colour_CIELAB": {"L*": 56, "a*": 5, "b*": 0, "C*": 5}, "sunlight_absorbed_by_an_opaque_piece_percent": 71, "daylight_through_a_10_nm_film_percent": 61, "width_of_hyperbolic_range_eV": 0.0, "absorption_of_a_small_sphere_in_water_um2_per_um3": {"400 to 700 nm": 9.9, "700 to 1350 nm": 5.9}, "mean_interband_ε2_from_800_to_2500_nm": 8.0}, "ground_state": {"method": "r²SCAN", "program": "dft", "energy_above_hull_meV_per_atom": 70, "magnetic_order": "none"}, "notes_on_the_results": {"notes": ["In this method it is a semimetal, whose few free carriers depend on how the Fermi level is smeared. Their plasma energy comes out about 0.5 eV, which is too rough to count as a value, and the plasmon gets none either.", "Up to 8 eV, the mean ε₂ of the transitions between bands has local peaks of 8.3 at 3.7 eV and 9.3 at 6.7 eV. It is already over 1 at 0.3 eV, the lowest energy that is looked at, so no onset is given.", "Between 0.5 and 5 eV, a small sphere of it in water absorbs with its most prominent peak at 3.92 eV, where its cross-section for each volume is 27 μm² per μm³ and ε is 3.3 + 7.0i for the polarisation that absorbs most. The sphere's plasmon needs ε₁ near −3.5 and a small ε₂.", "From 6.64 eV to 6.81 eV, ε₁ is negative for one polarisation and positive for another, and that is the widest of several such stretches. But to count as hyperbolic it has to be larger in size than ε₂ in both, and no such range is 0.05 eV wide. Within that stretch it comes nearest at 6.74 eV, where ε is 0.99 + 9.1i across c and −1.1 + 9.8i along c.", "The remaining notes are on the crystal's structure and ground state.", "The ground state's bands, in r²SCAN, touch or overlap only slightly, and that functional can close a real gap."]}, "run_times": {"this_property": ["r²SCAN single point with independent-particle optics (4 atoms, 784 k-points, 68 bands, k·p interpolation between the k-points): 32 s on 4 vCPUs (AMD EPYC)."]}}